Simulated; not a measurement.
{"formula": "KYMgCl6", "space_group": "P-31c", "property": "band gap", "method": {"name": "HSE06, without phonons or spin–orbit coupling, but for the values that name the coupling", "program": "dft"}, "notes": ["HSE06's band edges were sought on its k-mesh, at points where the ground state's bands lie at or near their edges, and where its own levels pointed to a narrower gap. So a place that symmetry doesn't fix is usually taken from those bands, and is only rough.", "Coordinates of k are in the reciprocal axes of the conventional cell."], "values": {"band_gap_eV": 6.66, "gap_type": "indirect", "valence_top_at": "near k = (0.39, 0, 0)", "conduction_bottom_at": "Γ", "least_direct_gap_eV": 6.7, "least_direct_gap_at": "Γ", "band_gap_with_spin_orbit_eV": 6.65}, "structure": {"cell": {"a": 6.694, "c": 13.178}, "sites": [["K", "2b", 0, 0, 0], ["Y", "2c", "1/3", "2/3", 0.25], ["Mg", "2d", "2/3", "1/3", 0.25], ["Cl", "12i", 0.0147, 0.3776, 0.6392]], "relaxed_in": "r²SCAN+rVV10", "starting_structure": "a calculated one from the Alexandria database"}, "ground_state": {"method": "r²SCAN+rVV10", "program": "dft", "energy_above_hull_meV_per_atom": 19, "band_gap_eV": 5.74, "magnetic_order": "none"}, "notes_on_the_results": {"notes": ["The gap with spin–orbit coupling is HSE06's, less the 0.01 eV that the coupling takes from the gap in r²SCAN on this structure."], "on_the_method": {"known_error": "In our tests on 19 halides to which it gave over 6 eV, HSE06 was 2 eV narrower than the measured gap on average."}}, "run_times": {"this_property": ["HSE06 single point with band energies (18 atoms, 12 k-points, bands at 4 k-points): 45 s on 16 vCPUs (Intel Xeon).", "r²SCAN single point, 2 runs (18 atoms): 12 s (32 k-points) and 24 s (108 k-points) on 4 vCPUs (Intel Xeon).", "r²SCAN single point with band energies, 2 runs (18 atoms, 32 k-points): 5 s (bands at 25 k-points) and 7 s (bands at 27 k-points) on 16 vCPUs (AMD EPYC).", "r²SCAN+SOC single point with band energies (18 atoms, 32 k-points, with a search for the band edges over many further k-points): 21 s on 16 vCPUs (Intel Xeon).", "Together these used 23 vCPU-minutes.", "Of these, the runs added for a study of the band edges with spin–orbit coupling (methods run: r²SCAN, r²SCAN+SOC) used 11 vCPU-minutes.", "A calculation may also rest on runs that weren't added for it."]}}